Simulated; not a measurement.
{"subject": "Segregation of Si in place of Rh to the coincidence interface of RhAl(110) with O-terminated α-quartz SiO2(0001)", "series": ["Guests in place of Rh at the coincidence interface of RhAl(110) with O-terminated α-quartz SiO2(0001), in which the guest changes", "Si in place of Rh at the interfaces of RhAl (CsCl type), in which the other material or the faces that meet changes"], "method": "Plane-wave PAW r²SCAN, at a cutoff of 540 eV, with no spin–orbit coupling, zero-point energy or entropy. The periodic cell has 224 sites and one guest for every 1.25 nm² of the interface, 8.4 Å from its images. Its size is fixed, and its second interface, whose atoms are held, is 12.4 Å away across the RhAl. The learned potential PET-MAD proposed forms at the interface from 82 starts. r²SCAN relaxed 2 of those forms, mostly the likeliest to be lowest. The perfect crystal, in a cell of 128 sites, was searched likewise. Throughout, the perfect crystal included, the guest replaces one Rh atom. It may prefer another sort of site, which isn't compared here. A guest beside a vacancy wasn't tried, and a large one may lie lower there. Nor was it tried on the sites of the SiO2 or inside that, where it may lie lower. Relaxations ran to 0.015 eV/Å, looser than the program's default, on 3 k-points with a Gaussian smearing of 0.25 eV. Each energy is a single point on 21 k-points, at a smearing of 0.15 eV, with a search for lower electronic states, extrapolated to no smearing. In those the program solves a few k-points and interpolates to the rest, which isn't its default, and the search's trials take a coarser mesh. The other cells' meshes are about as dense. The other methods are such single points on r²SCAN's lowest structures, scaled to their own volume of RhAl: PBEsol (510 eV, lengths × 0.9977) and RPBE (510 eV, lengths × 1.0142). Neighbours are an element's atoms up to 1.25 times as far as its nearest. A segregation energy is a form's energy less that of the guest's lowest form in the perfect crystal, so a negative one means that the interface binds it. Whether the guest would dissolve or precipitate isn't tested.", "known_errors": "In our tests on 6 cases at interfaces, twice the area moved the lowest segregation energy by 0.04 eV on average (8% of the mean size, and at most 0.11 eV), and the change in the work of separation by 0.07 eV on average (8% of the mean size, and at most 0.18 eV). Harder searches on other potentials found a form over 0.05 eV lower, in the bulk or at the interface, in none of 20 random cases, and on the faces in 4 of 20. None of those tests had a compound wire or SiO2. ", "lab_check": "Too few measurements could be compared to pass or fail our segregation energies at interfaces. Against the only one, a loosely measured enthalpy at Al's interface with Al₂O₃, r²SCAN bound the guest too weakly, by 57% of the measured size.", "clean_interface": {"method": "r²SCAN", "surface_cells_of_wire_and_partner": [10, 6], "angle_between_their_shortest_lattice_vectors_deg": 0.0, "wire_strain_percent": 0, "partner_principal_strains_percent": [0.9, -1.1], "wire_thickness_A": 12.4, "partner_thickness_A": 11.0, "wire_atoms_in_a_full_layer": 20, "wire_atoms_added_at_the_interface": 2, "wires_outer_layers": [{"atoms": 2, "spacing_from_the_partners_first_layer_A": 0.04}, {"atoms": 20, "spacing_from_the_partners_first_layer_A": 2.06}], "pairs_across_the_interface": {"Al-O": {"shortest_A": 1.72, "within_2.24_A": {"pairs_per_nm2": 12.8, "mean_A": 1.83}}, "Al-Si": {"shortest_A": 2.69, "within_2.78_A": {"pairs_per_nm2": 0.8, "mean_A": 2.69}}, "Rh-O": {"shortest_A": 2.26, "within_2.5_A": {"pairs_per_nm2": 2.4, "mean_A": 2.31}}, "Rh-Si": {"shortest_A": 3.27}}, "work_of_separation_J_m2": 5.13, "parted_face": "The faces keep the interface's own arrangement or number of atoms, so they aren't both perfect.", "work_of_adhesion_against_a_perfect_face_J_m2": 4.9, "work_of_parting_one_layer_within_the_wire_J_m2": 3.95, "bonds_that_the_partners_bare_face_formed_A": {"O-O": [1.37, 1.61, 1.61, 1.61, 1.62]}, "partner": "Every layer of it has distorted, by 0.22 to 1.19 Å.", "found_by": "learned potentials' searches over translations and the number of the wire's formula units, with the lowest forms relaxed in r²SCAN. The orientation and termination were chosen, and the interface was kept sharp.", "antisites": "The clean interface already has Rh on a site of the crystal's Al (1.0 Å from the plane). Sites here are named by their atoms in the clean cell. So a guest or vacancy in such an atom's place is really on the other sublattice, and its binding includes that antisite's removal, while the other element in its place restores the crystal's order."}, "in_the_perfect_crystal": [{"form": "in place of Rh", "r²SCAN": {"site_without_the_guest": {"neighbours": "8 Al at a mean 2.58 Å and 6 Rh at a mean 2.98 Å", "Voronoi_volume_A3": 13.2}, "guest_to_neighbours_A": {"Al": [2.61, 2.61, 2.61, 2.61, 2.61, 2.61, 2.61, 2.61], "Rh": [2.96, 2.96, 2.96, 2.97, 2.97, 2.97]}, "guest_Voronoi_volume_A3": 13.5, "largest_move_of_the_host_A": 0.04, "guest_Bader_charge_e": -1.26}}], "at_the_interface": [{"form": "in place of Rh, 1.0 Å from the plane (the roomiest site)", "such_places_per_nm2": 0.8, "r²SCAN": {"site_without_the_guest": {"neighbours": "6 Rh at a mean 2.67 Å, 5 Al at a mean 2.96 Å and 4 O at a mean 3.39 Å", "Voronoi_volume_A3": 17.1}, "guest_to_neighbours_A": {"Rh": [2.45, 2.47, 2.47, 2.49, 2.54, 2.66], "Al": [2.82, 2.91, 2.96, 3.11, 3.23], "O": [3.37, 3.41, 3.6, 4.05]}, "guest_Voronoi_volume_A3": 16.0, "largest_move_of_the_host_A": 0.18, "guest_Bader_charge_e": 0.5, "segregation_energy_eV": -6.48}}, {"form": "in place of Rh, 3.3 Å from the plane (the tightest site)", "such_places_per_nm2": 0.8, "r²SCAN": {"site_without_the_guest": {"neighbours": "8 Al at a mean 2.60 Å and 6 Rh at a mean 2.94 Å", "Voronoi_volume_A3": 13.3}, "guest_off_that_site_A": 0.43, "guest_to_neighbours_A": {"Rh": [2.37, 2.42, 2.81], "Al": [2.63, 2.63, 2.66, 2.67, 2.7, 2.75, 2.81, 2.9]}, "guest_Voronoi_volume_A3": 13.7, "largest_move_of_the_host_A": 0.35, "guest_Bader_charge_e": -0.11, "segregation_energy_eV": -1.18}}], "lowest_form": {"segregation_energy_eV": {"r²SCAN": -6.48, "PBEsol": -6.19, "RPBE": -5.74}, "agreement": "The methods agree on the sign. In r²SCAN, PBEsol and RPBE the interface binds the guest. They span 0.74 eV, or 11% of the largest."}, "cohesion": {"method": "The cell is parted between its two materials by 13 Å of vacuum, with a dipole correction, and relaxed. The change in the work of separation is the guest's energy on the faces less that in its lowest form at the interface (Rice and Wang's measure), so a positive one strengthens it and a negative one embrittles it. This is ideal brittle parting, with no plasticity, and it matters only as far as the guest gathers there. r²SCAN relaxed 1 of the potential's forms on the faces. The two materials stay joined at the cell's second interface.", "lab_check": "This sort missed its lab check, of the sign of a guest's effect on adhesion. With the guest in the lowest form that counted on either face, r²SCAN (in some cases r²SCAN+rVV10) had the right sign in 12 of 13 cases where it lowers a measured adhesion, and in 6 of 11 where it raises one (3 of 11 before we found values on oxides' faces unsound, and stopped counting them). With the guest kept on the wire's face those were 9 of 13 and 9 of 11. Most of the measurements are loose, and a bare face can be far more reactive than a real one.", "doubts": ["The bare oxygen-rich face is far more reactive than a real one, and the lowest way of pairing its oxygens wasn't searched for.", "Some of these results are doubtful; see the notes after them."], "with_the_guest_on_the_face_of_the_wire": {"form": "in place of Rh, 1.9 Å beneath the outermost plane of the face of RhAl, though open to the vacuum", "r²SCAN": {"site_without_the_guest": {"neighbours": "3 Al at a mean 2.69 Å and 6 Rh at a mean 2.73 Å"}, "guest_off_that_site_A": 0.4, "guest_to_neighbours_A": {"Rh": [2.43, 2.48, 2.48, 2.5, 2.57, 2.62], "Al": [2.82, 2.87, 2.97, 2.99, 3.1]}, "largest_move_of_the_host_A": 0.2, "guest_Bader_charge_e": 0.47, "change_in_work_function_eV": -0.06, "segregation_energy_eV": -5.17}, "change_in_work_of_separation_eV_per_guest": {"r²SCAN": 1.31, "PBEsol": 1.24, "RPBE": 1.23}, "at_this_coverage": {"r²SCAN": {"J_m2": 0.17, "percent_of_the_clean_work": 3.3}}, "agreement": "The methods agree on the sign. In r²SCAN, PBEsol and RPBE it raises the work of this parting, which may not be the easiest. They span 0.08 eV, or 6% of the largest."}, "with_the_guest_on_the_face_of_the_other_material": "No value is given. That parting may be the easier one.", "notes_on_the_results": {"doubts": ["In r²SCAN, PBEsol and RPBE, on the faces, the cell without the guest is magnetic, and the guest can change its moments.", "The clean RhAl parts more easily within itself, so this isn't where the joint would break, and its own atoms may also gain by staying on the other face.", "So its faces are metastable, and the value of a guest that disturbs them is unsure by up to about 2.0 eV."]}}, "structure": {"about": "The lowest form at the interface, relaxed in r²SCAN, in Å, from the guest outwards. The interface is normal to z.", "cell": [[0.0, 8.425, 0.0], [-14.893, 0.0, 0.0], [0.569, 0.2, 23.412]], "atoms": "Si 0.00 0.00 0.00; Rh -1.27 -2.09 -0.02; Rh 1.49 1.97 -0.03; Rh -1.37 -0.05 -2.06; Rh -1.40 2.05 -0.06; Rh 1.59 -0.07 -1.98; Rh 1.56 -2.16 0.09; Al -2.81 -0.04 0.30; Al 0.11 2.08 -2.03; Al 0.15 -2.17 -2.00; Al 3.09 -0.07 0.37; Al -0.35 -2.33 2.22; O 1.20 -1.72 2.64; O -2.65 0.11 2.15; O 2.93 0.18 2.08; Al -2.51 1.95 2.24; O -1.16 2.06 3.29; Si 2.35 -0.76 3.24; Al -2.88 2.08 -1.98; Al 0.12 -0.04 -4.07; Al -2.89 -2.14 -1.93; Al 0.05 4.07 0.43; Al 3.07 2.06 -1.95; Al 3.08 -2.15 -1.92; O -1.58 -1.92 3.61; Si -3.08 -1.12 3.13; O 0.00 -4.12 2.32; O 1.68 0.08 4.45; Rh -4.34 -0.04 -1.96; Rh -4.28 -2.12 0.15; Rh -4.35 2.02 0.00; Rh -1.38 2.07 -4.10; Rh -1.39 -2.14 -4.10; Rh 1.61 2.07 -4.08; Rh -1.39 4.19 -2.00; Rh 1.60 4.17 -1.92; Si -0.20 3.28 3.60; Rh 1.61 -2.15 -4.07; Rh 4.52 1.98 0.00; Rh 4.58 -0.02 -1.96; Al -2.89 -0.03 -4.07; Rh 4.56 -2.17 -0.01; O 1.20 2.69 4.12; Al -2.80 -4.19 0.47; Al 3.11 -0.04 -4.03; O 3.62 3.20 1.77; O -4.04 -2.11 2.40; Al 3.05 4.16 0.35; O -3.15 3.79 2.27; O 3.56 -1.65 3.85; Si 1.25 1.44 5.17; O -3.51 -0.36 4.50; O -4.02 2.03 3.57; Al -5.78 -0.03 0.51; Al 0.11 4.18 -4.03; Si -1.36 -2.72 5.10; O -0.20 1.25 5.84; Al 6.05 0.02 0.30; Rh -1.38 -0.02 -6.15; Rh -4.36 2.09 -4.07; O -0.23 -2.01 6.00; Rh -4.36 -2.13 -4.06; Rh 1.61 -0.05 -6.14; Rh -4.35 -4.22 -1.93; O -0.85 4.23 4.75; Si -3.93 1.12 4.97; Rh 4.58 2.08 -4.05; Al -5.81 -2.11 -1.88; Rh 4.58 -2.14 -4.05; Rh 4.58 4.17 -1.94; Al -5.85 2.08 -1.96; Al -2.87 -4.24 -4.04; Si -4.62 3.51 3.00; Al 0.10 -2.16 -6.18; Al 0.12 2.07 -6.22; Al 3.09 4.17 -4.00; O -6.17 0.15 2.23; Si 4.78 3.50 2.89; Al 6.07 2.08 -1.92; Al 6.06 -2.13 -1.96; O 2.21 -3.01 5.63; Si 3.65 -2.86 4.91; O 6.47 -1.00 1.72; O -5.64 3.34 1.77; O -2.81 1.77 5.94; O 5.51 2.18 3.50; O 2.30 1.82 6.31; O -2.80 -2.77 5.77; Al -5.84 -0.03 -4.02; Si -1.44 1.62 6.80; Al -2.87 2.07 -6.21; Al -2.86 -2.14 -6.20; O 4.06 4.21 4.15; Al -5.85 -4.15 0.26; Al 3.10 2.06 -6.18; Al 3.10 -2.15 -6.19; Si 1.15 -2.49 6.73; Al 6.08 -0.03 -4.00; O 4.70 0.90 5.62; Al 6.11 4.16 0.37; O 5.90 -4.07 2.11; Rh -4.36 -0.03 -6.15; Rh -7.32 -0.03 -1.94; Rh -7.32 2.05 -0.01; Rh -1.37 -4.26 -6.16; Rh 1.60 -4.26 -6.12; Rh 4.59 -0.04 -6.11; Rh -7.37 -2.19 0.00; Si 6.01 1.28 4.74; O 1.71 -1.22 7.55; O -5.38 1.12 5.62; O -6.74 -2.09 3.52; O 6.76 -0.01 4.15; Si 3.79 1.51 6.81; Si -7.35 -0.72 2.92; O -5.35 4.21 4.24; O -1.58 0.45 7.89; O 4.76 -2.55 6.04; Si -4.04 -2.38 6.74; O -1.13 3.01 7.57; O -5.37 -2.19 5.85; Al -5.84 -4.23 -4.01; Al 0.12 -0.06 -8.26; O -3.74 -0.98 7.48; Al 6.08 -4.24 -4.00; Si -6.29 -2.97 4.78; Rh -1.39 -2.13 -8.24; O 0.87 -3.71 7.74; Rh -7.32 -2.13 -4.05; Rh -4.36 -4.23 -6.14; Rh -7.33 2.09 -4.06; Rh 1.59 -2.18 -8.21; Rh -1.37 2.04 -8.29; Rh 1.60 2.06 -8.27; Rh -7.32 -4.22 -1.95; Rh 4.59 -4.25 -6.11; Al -5.83 2.08 -6.17; Al -5.85 -2.14 -6.18; Al 3.09 -0.04 -8.23; Al -2.85 -0.03 -8.32; O 3.73 0.44 8.01; Al 6.07 2.07 -6.17; Al 6.09 -2.14 -6.15; Si -2.64 -0.55 8.59; O 4.38 2.90 7.38; Si 2.70 -0.61 8.66; Si -0.02 3.64 8.56; Al 0.11 -4.25 -8.28; O 7.05 2.01 5.75; Si -6.51 1.72 6.62; O -1.90 -1.89 9.06; O 0.95 2.47 9.14; Si 6.22 -2.77 6.66; O -4.16 -3.58 7.80; Rh -7.33 -0.02 -6.12; Rh -4.36 2.07 -8.25; Rh -4.36 -2.13 -8.24; Rh 4.59 2.05 -8.21; Rh 4.61 -2.16 -8.21; Al -2.86 -4.26 -8.25; Al 3.10 -4.28 -8.21; O 7.25 -3.40 5.58; O -6.00 3.11 7.24; O 6.70 -1.32 7.18; O 1.84 0.12 9.82; Al -5.88 -0.04 -8.27; O 3.59 -1.78 9.32; Al 6.07 -0.05 -8.23; O -4.14 2.48 9.02; Rh 1.61 -0.23 -10.18; O -6.71 0.68 7.83; Rh -1.27 -0.17 -10.28; O -3.32 0.17 9.85; Rh -7.33 -4.25 -6.12; Si -5.06 3.67 8.44; Si 1.22 1.49 10.39; O -0.70 -4.05 9.81; Si 5.20 3.55 8.60; Si -1.22 -2.61 10.33; O 6.13 -3.72 7.98; Al 0.15 2.09 -10.54; Al 3.15 -2.16 -10.28; Al -2.90 -2.05 -10.38; Al -5.85 -4.24 -8.27; O -0.03 -1.70 10.91; Al 6.06 -4.25 -8.23; Rh -1.38 4.12 -10.20; Al -2.78 2.02 -10.57; Rh 1.66 4.10 -10.20; Si -3.72 1.66 10.35; Rh -4.42 -0.07 -10.22; Rh 4.57 -0.14 -10.18; Rh -7.33 -2.14 -8.21; Rh -7.32 2.08 -8.24; O -6.42 -1.65 9.09; Si 7.44 -0.62 8.43; O 4.16 4.13 9.71; O 6.11 2.44 9.32; Si 3.68 -2.94 10.42; Al 0.49 -2.27 -11.21; O -0.02 1.37 11.43; O 6.40 -0.15 9.59; Al 3.23 1.91 -10.99; O -2.53 2.39 11.13; Rh -4.35 4.09 -10.18; Rh 4.51 3.96 -10.18; O 2.27 -3.07 11.22; O 2.23 2.17 11.52; O -5.96 4.25 9.64; Si 6.10 1.22 10.39; O -2.22 -2.86 11.58; Al -5.83 -2.15 -10.45; O 4.69 1.14 11.19; Al 6.12 2.09 -10.38; Al -5.91 2.12 -10.50; Si -6.24 -2.73 10.30; O -4.92 1.45 11.43; O -5.03 -2.26 11.25; Al 5.88 -2.24 -10.91; Rh -7.46 -0.22 -10.21; O 4.72 -2.51 11.64; Rh -7.40 -4.28 -10.21; O 7.22 1.51 11.52; O 7.33 -2.89 11.22"}, "run_times": ["relaxations with the learned potential PET-MAD, which propose the guest's sites, 3 runs (128 to 224 atoms): 77 to 993 s each on 16 vCPUs (AMD EPYC).", "r²SCAN relaxation, 2 runs (128 atoms): 124 to 167 s each on 8 vCPUs (AMD EPYC).", "r²SCAN single point, with a search for lower electronic states, in the DFT code, 4 runs (128 to 224 atoms): 39 to 127 s each on one H200.", "r²SCAN single point, with a search for lower electronic states, in the DFT code (128 atoms): 792 s on 16 vCPUs (Intel Xeon).", "PBEsol stresses of the perfect crystal, for its lattice, in the DFT code (2 atoms): 10 s on 16 vCPUs (AMD EPYC).", "PBEsol single point, with a search for lower electronic states, in the DFT code, 2 runs (128 to 224 atoms): 88 to 340 s each on 16 vCPUs (AMD EPYC).", "PBEsol single point, with a search for lower electronic states, in the DFT code, 3 runs (128 to 224 atoms): 21 to 78 s each on one H200.", "RPBE stresses of the perfect crystal, for its lattice, in the DFT code (2 atoms): 8 s on 16 vCPUs (AMD EPYC).", "RPBE single point, with a search for lower electronic states, in the DFT code (128 atoms): 126 s on 16 vCPUs (AMD EPYC).", "RPBE single point, with a search for lower electronic states, in the DFT code, 3 runs (128 to 224 atoms): 27 to 73 s each on one H200.", "r²SCAN relaxation, 2 runs (224 atoms): 18 to 46 s each on one H200.", "r²SCAN relaxation, 5 runs (224 atoms): 357 to 1,569 s each on 16 vCPUs (AMD EPYC 9755, Intel Xeon, Intel Xeon Platinum 8375C).", "r²SCAN single point, with a search for lower electronic states, in the DFT code, 2 runs (224 atoms): 860 to 1,009 s each on 32 vCPUs (AMD EPYC 9755).", "RPBE single point, with a search for lower electronic states, in the DFT code, in which at least one calculation stopped for want of memory: 82 s on 16 vCPUs (Intel Xeon).", "RPBE single point, with a search for lower electronic states, in the DFT code (224 atoms): 252 s on 32 vCPUs (Intel Xeon).", "r²SCAN relaxation, in which at least one calculation stopped for want of memory: 1,646 s on 16 vCPUs (Intel Xeon).", "r²SCAN relaxation (224 atoms): 1,895 s on 32 vCPUs (AMD EPYC 9755).", "r²SCAN single point, with a search for lower electronic states, in the DFT code (224 atoms): 162 s on one H100.", "PBEsol single point, with a search for lower electronic states, in the DFT code (224 atoms): 69 s on one H100.", "RPBE single point, with a search for lower electronic states, in the DFT code (224 atoms): 83 s on one H100."]}